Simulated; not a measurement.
{"formula": "ScCo3Si2", "space_group": "C2/m", "property": "electric field gradients and quadrupole couplings", "method": {"name": "r²SCAN", "program": "dft", "known_error": "In our tests on 74 crystals, none a known magnet or with a U, 83 quadrupole couplings lay typically 10% from the measured ones, but small ones can be far off, and in four salts with nearly degenerate d orbitals Fe's Mössbauer splittings were mostly 1.6 to 3 times too large."}, "notes": ["The gradients are for atoms at rest. Vzz is the tensor's principal value of largest size. A coupling is the size of eQVzz/h, for the isotope's tabulated quadrupole moment Q (Stone, IAEA, INDC(NDS)-0833, 2021). A site's number counts its element's sites in the structure's order.", "The gradients are those of the magnetic state, whose order, uneven filling of the orbitals or slight distortion can give a site a gradient or an asymmetry that the structure's symmetry forbids. Where it makes a site's atoms differ, the largest is given. An NQR line leaves out the hyperfine field of that order, which would split it.", "The remaining notes are on the crystal's structure and ground state.", "r²SCAN puts the magnetic metals Cr, Fe and Co too low in energy beside many of their compounds, so one that has been made can seem unstable, most of all where that element is among its competing phases.", "r²SCAN can give a metal moments that are too large, or that the real one lacks, and can choose the wrong order."], "caution": "Some of these results are doubtful; see the notes after them.", "values": {"sites": {"Sc1": {"Vzz_1e21_V_per_m2": -3.86, "asymmetry": 0.84, "Vzz_axis": "at 44° to its shortest bond (to Co)", "isotope": "45Sc", "quadrupole_coupling_size_MHz": 20.6, "highest_NQR_line_MHz": 4.07}, "Sc2": {"Vzz_1e21_V_per_m2": -0.83, "asymmetry": 0.83, "Vzz_axis": "towards a neighbouring Co", "isotope": "45Sc", "quadrupole_coupling_size_MHz": 4.4, "highest_NQR_line_MHz": 0.873}, "Co1": {"Vzz_1e21_V_per_m2": -4.42, "asymmetry": 0.06, "isotope": "59Co", "quadrupole_coupling_size_MHz": 44.9, "highest_NQR_line_MHz": 9.61}, "Co2": {"Vzz_1e21_V_per_m2": -1.5, "asymmetry": 0.91, "isotope": "59Co", "quadrupole_coupling_size_MHz": 15.2, "highest_NQR_line_MHz": 2.98}, "Co3": {"Vzz_1e21_V_per_m2": -1.69, "asymmetry": 0.27, "isotope": "59Co", "quadrupole_coupling_size_MHz": 17.2, "highest_NQR_line_MHz": 3.65}, "Co4": {"Vzz_1e21_V_per_m2": -3.16, "asymmetry": 0.1, "isotope": "59Co", "quadrupole_coupling_size_MHz": 32.1, "highest_NQR_line_MHz": 6.88}, "Co5": {"Vzz_1e21_V_per_m2": 2.23, "asymmetry": 0.52, "isotope": "59Co", "quadrupole_coupling_size_MHz": 22.6, "highest_NQR_line_MHz": 4.71}, "Si1": {"Vzz_1e21_V_per_m2": 2.37, "asymmetry": 0.03}, "Si2": {"Vzz_1e21_V_per_m2": -0.66, "asymmetry": 0.73}, "Si3": {"Vzz_1e21_V_per_m2": 1.59, "asymmetry": 0.52}}}, "structure": {"cell": {"a": 14.831, "b": 3.697, "c": 8.867, "beta": 108.22}, "sites": [["Sc", "2a", 0, 0, 0], ["Sc", "4i", 0.1578, 0, 0.6983], ["Co", "2d", 0, 0.5, 0.5], ["Co", "4i", 0.0442, 0, 0.3338], ["Co", "4i", 0.2131, 0, 0.395], ["Co", "4i", 0.3201, 0, 0.0255], ["Co", "4i", 0.3786, 0, 0.807], ["Si", "4i", 0.2005, 0, 0.136], ["Si", "4i", 0.3613, 0, 0.5484], ["Si", "4i", 0.4641, 0, 0.2218]], "relaxed_in": "r²SCAN", "starting_structure": "a calculated one from the Alexandria database"}, "ground_state": {"method": "r²SCAN", "program": "dft", "energy_above_hull_meV_per_atom": 52, "magnetic_order": "ferrimagnetic", "kind_of_order_is_decided_in_this_method": false}, "notes_on_the_results": {"notes": ["At Co1, Co2, Co3, Co4, Co5, Si1, Si2 and Si3, a coarser mesh of k-points may change the gradient by up to a quarter, or by 0.04 × 10²¹ V/m² where it is small.", "Where the asymmetry is near 1, Vzz's sign and axis say little.", "The remaining notes are on the crystal's structure and ground state.", "Another structure of this formula, one from OQMD in space group P6/mmm, lies 20 meV per atom below the crystal.", "The magnetic order is undecided, since the lowest states are too close to rank with confidence."]}, "run_times": {"this_property": ["r²SCAN single point with electric field gradients, 2 runs (18 atoms, spin-polarised): 2.6 min (441 k-points) and 5.8 min (875 k-points) on 16 vCPUs (Intel Xeon)."]}}